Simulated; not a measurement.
{"formula": "HoNiGe2", "space_group": "Cmcm", "property": "orbital make-up of the electronic states", "method": {"name": "r²SCAN, with Löwdin's projections of the states", "program": "our DFT code", "known_error": "In our tests on 61 crystals, our DFT code and VASP agreed within 0.05 eV on a centre and 1 point on a share nine times in ten, but another choice of orbitals often changes a share by 10 to 60% of itself, and typically moves a centre by 0.1 eV, or by 0.3 for an early metal's d and 0.7 for a metal's p."}, "notes": ["Our DFT code projects the states on free atoms' orbitals, made orthogonal by Löwdin's method, and our own script averages over energy, so counts and shares are approximate.", "A shell's centre is the mean energy of the middle 80% of its filled states, over all its element's atoms, and its marks are the means around their 10% and 90% points. Its count includes its share of the bonds, so a formally empty shell has one too.", "Energies are from the Fermi level, and states are counted down to −12 eV, or −17 for Ho 5d, Ge 4s and Ge 4p. A shell may have gaps between its marks, so its centre is a mean and needn't be a level. Weight in a distant band can pull a mark far out, and the centre too.", "Densities of states are of both spins, and are converged to about 5%, except beside narrow peaks and in dips. Those at the Fermi level are averaged over about 0.1 eV, so beside a steep edge they take in its tail.", "The rest of the states lies in shells that aren't named, such as most elements' outer s, or in no orbital, as between the atoms. Most metals' empty p shells aren't projected on, so their neighbours' counts and shares take in part of that weight.", "The d shell of Ho is wide enough to take in part of the neighbours' states, so its weight in the filled states and at the Fermi level can be too high.", "The remaining notes are on the crystal's structure and ground state.", "Ho is calculated as trivalent, with its 4f electrons held in the core, so their moment and levels are left out. Its PAW file is pslibrary's, regenerated with an added f projector that was set by agreement with VASP."], "structure": {"cell": {"a": 4.05, "b": 16.658, "c": 4.107}, "sites": [["Ho", "4c", 0, 0.1082, 0.25], ["Ni", "4c", 0, 0.322, 0.25], ["Ge", "4c", 0, 0.4585, 0.25], ["Ge", "4c", 0, 0.7489, 0.25]], "relaxed_in": "r²SCAN", "starting_structure": "a calculated one from the Materials Project"}, "values": {"filled_shells": {"Ho 5d": {"electrons_per_atom": 2.2, "centre_eV": -3.0, "lower_mark_eV": -8.9, "upper_mark_eV": -0.5}, "Ni 3d": {"electrons_per_atom": 8.9, "centre_eV": -2.47, "lower_mark_eV": -4.0, "upper_mark_eV": -1.3}, "Ge 4s": {"electrons_per_atom": 1.3, "centre_eV": -9.36, "lower_mark_eV": -11.7, "upper_mark_eV": -4.3}, "Ge 4p": {"electrons_per_atom": 2.9, "centre_eV": -3.77, "lower_mark_eV": -7.9, "upper_mark_eV": -1.1}}, "states_at_the_fermi_level_per_eV_per_atom": 0.37, "mean_states_per_eV_per_atom_in_ranges_from_the_fermi_level": {"−1.5 to 0 eV": 0.5, "−0.3 to 0 eV": 0.39, "0 to 0.3 eV": 0.33, "0 to 1.5 eV": 0.29}, "shares_at_the_fermi_level_percent": {"Ni 3d": 29, "Ho 5d": 29, "Ge 4p": 28, "Ge 4s": 7, "the rest": 6}, "states_at_the_fermi_level_per_eV_per_atom_of_its_element": {"Ho 5d": 0.44, "Ni 3d": 0.44, "Ge 4s": 0.055, "Ge 4p": 0.21}}, "ground_state": {"method": "r²SCAN", "program": "our DFT code", "energy_above_hull_meV_per_atom": 0, "magnetic_order_without_4f_moments": "none"}, "notes_on_the_results": {"notes": ["Within 1.5 eV of the Fermi level the density of states, per eV and atom and averaged over about 0.1 eV, is highest (0.75) at the lower end of that range. Within 1.5 eV of the Fermi level it is lowest (0.23) at +0.90 eV."]}, "run_times": {"this_property": ["Our DFT code, r²SCAN single point with density of states (8 atoms, 9×9×9 k-mesh, 4,624-point k-mesh for the density of states): 38 s on 16 vCPUs (AMD EPYC)."]}}